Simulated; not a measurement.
{"formula": "Cs3LaBi2S6", "space_group": "C2/m", "property": "effective masses", "method": {"name": "r²SCAN+rVV10 without spin–orbit coupling or phonons, as the bare bands' conductivity masses, averaged over each edge's carriers at 300 K", "program": "The DFT code and BoltzTraP2 26.3.1", "known_error": "Without spin–orbit coupling, masses in compounds of Tl, Pb, Bi, Po or At can be far off, and in our tests on two lead chalcogenides were about four times the measured ones or more."}, "notes": ["A carrier's mass is the harmonic mean over directions.", "The distance to the next band is the least at one k-point, among the states within 0.1 eV of the edge.", "Spin–orbit coupling on its heavy atoms can change the masses markedly.", "Coordinates of k are in the reciprocal axes of the conventional cell.", "The remaining notes are on the crystal's structure and ground state.", "Without spin–orbit coupling, the gap in r²SCAN+rVV10 of a compound of Pb, Bi or Po can be far wider than the real one, as it is in PbTe and Bi₂Te₃.", "With spin–orbit coupling a gap in r²SCAN+rVV10 is usually too narrow, so it needn't be nearer the real one than the gap without."], "structure": {"cell": {"a": 7.289, "b": 12.623, "c": 8.4, "beta": 106.81}, "sites": [["Cs", "2a", 0, 0, 0], ["Cs", "4g", 0, 0.3333, 0], ["La", "2d", 0, 0.5, 0.5], ["Bi", "4h", 0, 0.1666, 0.5], ["S", "4i", 0.2251, 0, 0.6907], ["S", "8j", 0.2329, 0.3308, 0.691]], "relaxed_in": "r²SCAN+rVV10", "starting_structure": "a calculated one from the Alexandria database"}, "values": {"electron_mass_mₑ": 0.81, "electron_masses_by_direction_mₑ": {"at 7° from a": 0.53, "along b": 0.64, "at 7° from the normal to the ab plane": 3.8}, "electron_density_of_states_mass_mₑ": 1.0, "effective_density_of_conduction_states_at_300_K_per_cm3": 2.5e+19, "conduction_bottom_at": "zone-boundary point k = (0, 0, 0.5)", "distance_to_the_next_conduction_band_eV": 0.79, "hole_mass_mₑ": 1.6, "hole_masses_by_direction_mₑ": {"at 8° from a": 1.1, "along b": 1.3, "at 8° from the normal to the ab plane": 7.6}, "hole_density_of_states_mass_mₑ": 3.3, "effective_density_of_valence_states_at_300_K_per_cm3": 1.5e+20, "valence_top_at": "near k = (0.08, 0, −0.3)", "distance_to_the_next_valence_band_eV": 0.18}, "ground_state": {"method": "r²SCAN+rVV10", "program": "dft", "energy_above_hull_meV_per_atom": 0, "magnetic_order": "none"}, "notes_on_the_results": {"notes": ["The valence band comes within 0.02 eV of its top at the zone-boundary point k = (0, 0, 0.5) too."]}, "run_times": {"this_property": ["r²SCAN+rVV10 single point with band energies, 5 runs (12 atoms, 24 k-points): from 15 s (bands at 259 k-points) to 25 s (bands at 55 k-points) on 16 vCPUs, summing to 1.7 min.", "r²SCAN+rVV10 single point with band energies (12 atoms, 24 k-points, bands at 1 k-point): 7 s on 4 vCPUs (AMD EPYC).", "BoltzTraP2, band interpolation and Boltzmann transport (12 atoms, 4 bands, 541 irreducible k-points): 5 s on 4 vCPUs (Intel Xeon).", "Together these used 28 vCPU-minutes."]}}